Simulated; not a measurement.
{"formula": "RaCeCl4", "space_group": "C2/c", "property": "altermagnetism and spin splitting", "method": {"name": "r²SCAN+U (U = 1 eV on Ce)", "program": "dft", "known_error": "Its classing of a given order agreed with a second analysis for all 137 antiferromagnets in our tests, so it is as sure as the calculated order and structure."}, "notes": ["These values belong to the calculated collinear order, which may well not be the real one, and another order would have others.", "In the calculated order, spins are opposed in half of the Ce–Ce pairs at 3.44 Å. The real crystal's pattern can be another.", "The values leave out spin–orbit coupling.", "The remaining notes are on the crystal's structure and ground state.", "Nearly all the compounds of Ra from which the hull is built are copies of like elements' compounds, so a missing competing phase is likelier than usual.", "In our tests on UO₂, CeO₂ and CeF₃, the gap in r²SCAN+U was about 1 to 3 eV too narrow (against the measured gaps in Chen and Kaltsoyannis, J. Phys. Chem. C 126, 11426, 2022; Lukens et al., Chemical Science, 2023; and Itoh et al., Journal of Luminescence, 2009).", "r²SCAN+U can choose the wrong magnetic order, or give one to a crystal that really has none."], "caution": "The crystal's structure or ground state is in some doubt; see the notes after the results.", "values": {"is_altermagnet": false, "largest_spin_moment_within_a_sphere_μB": 1.3}, "structure": {"cell": {"a": 9.498, "b": 13.689, "c": 6.869, "beta": 122.25}, "sites": [["Ra", "4e", 0, 0.1382, 0.25], ["Ce", "4e", 0, 0.5041, 0.25], ["Cl", "8f", 0.1103, 0.3314, 0.5716], ["Cl", "8f", 0.2094, 0.0587, 0.7785]], "relaxed_in": "r²SCAN+U (U = 1 eV on Ce)", "starting_structure": "a guess, made by putting other elements into another crystal's structure, with its cell estimated from like compounds, by learned potentials and a fit to DFT's volumes"}, "ground_state": {"method": "r²SCAN+U", "program": "dft", "energy_above_hull_meV_per_atom": 0, "magnetic_order": "antiferromagnetic", "kind_of_order_is_decided_in_this_method": false}, "notes_on_the_results": {"notes": ["It isn't an altermagnet, since a translation takes one spin's atoms to the other's, which makes the two spins' bands the same at every k-point. None of the orders that were searched is one.", "The remaining notes are on the crystal's structure and ground state.", "The lowest calculated mixture of competing phases rests on the fitted energy of Ce, with which that metal's compounds are usually off by 0.1 eV for each of its atoms, and seldom by over 0.3. Alloys and other metal-rich compounds of Ce are left out in r²SCAN+U, and one of them might lower the mixture.", "The magnetic order is undecided, since the lowest states are too close to rank with confidence."]}}